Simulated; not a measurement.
{"material": "amorphous Hf₅₁La₂₉Sc₂₀ oxynitride with 19% N", "nominal_atomic_percent": {"Hf": 19.59, "La": 11.14, "N": 11.7, "O": 49.88, "Sc": 7.68}, "how_its_cells_were_made": "The learned potential PET-MAD-S 1.6 cooled 6 melts of about 100 atoms (starting temperature 4300 to 4500 K) at 94 to 300 K/ps, with its pressure corrected to DFT's, to 45% of their starting temperature, and then to 300 K in a few ps. VASP, in r²SCAN+rVV10 without spin, then relaxed each glass's atoms and volume at 0 K. Springs kept the hot anions from pairing. So fast a quench leaves more disorder than a real glass has, and the composition may really crystallise or unmix.", "cell": "Number 2 of 6. One cell's values scatter about the glass's.", "atoms_in_the_cell": {"Hf": 20, "La": 11, "N": 12, "O": 49, "Sc": 7}, "structure": {"method": "A learned potential's quench, last relaxed in r²SCAN+rVV10 by our DFT code.", "cubic_cell_side_angstrom": 11.214, "positions_angstrom": {"Hf": [[7.31, 4.31, 5.52], [11.2, 8.59, 6.81], [9.22, 7.44, 4.56], [1.33, 1.84, 9.52], [3.49, 7.84, 1.48], [4.66, 2.83, 4.15], [1.05, 2.34, 3.6], [9.79, 4.47, 3.0], [6.77, 9.76, 11.01], [5.91, 4.88, 2.16], [5.65, 6.86, 4.61], [9.27, 9.89, 2.05], [9.58, 3.2, 7.99], [5.02, 6.31, 10.26], [6.96, 3.83, 9.94], [6.75, 1.79, 7.03], [9.39, 1.0, 10.27], [5.79, 9.88, 7.25], [4.34, 1.05, 8.98], [10.6, 4.59, 10.53]], "La": [[3.18, 3.76, 0.53], [7.73, 1.82, 2.02], [0.45, 9.13, 10.31], [2.98, 0.21, 5.63], [2.51, 5.62, 4.16], [1.13, 9.22, 3.43], [9.61, 0.72, 5.15], [1.87, 5.85, 8.8], [3.52, 0.22, 1.32], [6.09, 9.87, 3.33], [8.43, 6.66, 8.3]], "N": [[7.71, 8.99, 1.36], [2.73, 9.36, 0.03], [1.84, 7.16, 2.41], [5.02, 6.91, 2.6], [3.11, 1.55, 10.52], [2.71, 2.62, 4.88], [5.61, 4.62, 0.08], [5.98, 4.85, 4.19], [10.56, 2.64, 9.66], [8.72, 4.81, 9.93], [5.24, 3.36, 6.23], [3.98, 6.51, 5.8]], "O": [[9.53, 0.35, 0.96], [0.16, 6.51, 10.57], [6.33, 5.63, 8.92], [8.35, 10.49, 9.9], [0.2, 0.21, 9.9], [5.64, 2.74, 2.3], [5.86, 11.03, 1.09], [1.78, 9.21, 5.67], [3.78, 4.49, 8.52], [8.66, 1.31, 8.11], [7.91, 2.23, 10.91], [5.9, 2.23, 8.97], [7.65, 3.72, 7.58], [2.01, 2.08, 1.94], [7.34, 7.98, 4.23], [6.84, 6.13, 6.35], [5.38, 8.17, 10.91], [0.86, 0.44, 4.23], [0.47, 4.34, 4.0], [1.52, 8.11, 8.1], [2.53, 1.62, 7.85], [7.05, 8.77, 8.32], [8.15, 11.1, 3.35], [3.78, 4.29, 2.73], [3.53, 9.52, 2.74], [10.11, 8.56, 8.65], [7.65, 2.27, 5.25], [1.45, 3.87, 10.12], [5.31, 10.59, 9.54], [1.76, 4.81, 6.6], [9.16, 8.1, 6.45], [5.06, 9.02, 5.62], [10.86, 4.63, 1.28], [5.05, 0.65, 7.02], [3.67, 9.93, 7.76], [10.07, 2.43, 3.27], [4.69, 0.76, 4.06], [7.94, 4.28, 2.26], [3.21, 6.24, 11.1], [0.06, 7.0, 5.45], [10.93, 8.84, 1.33], [10.53, 2.85, 6.3], [7.38, 10.92, 6.57], [4.11, 7.25, 8.55], [10.46, 10.46, 6.77], [10.53, 5.13, 7.94], [9.93, 6.55, 2.84], [10.02, 9.22, 3.94], [9.13, 5.19, 4.94]], "Sc": [[3.13, 3.36, 6.84], [11.1, 4.89, 5.97], [5.06, 5.49, 7.29], [8.77, 9.99, 7.93], [0.09, 6.77, 1.42], [3.22, 8.18, 6.73], [3.88, 9.06, 9.64]]}}, "density": {"method": "The volume that VASP's r²SCAN+rVV10 gave after the learned potential's quench.", "known_error": "It was 4% from the measured density (root mean square) in 45 oxide glasses and dense films.", "g_per_cm3": 7.5}, "thermal_conductivity": {"method": "Calculated by the harmonic theory of Allen and Feldman, in r²SCAN+rVV10 without spin, by our plane-wave PAW DFT code. That relaxed the cell's atoms again at its volume, to 0.003 eV/Å, and found its force constants by perturbation theory, at 500 eV and Γ. They were interpolated to 4×4×4 wavevectors, with the long-ranged forces of the Born charges. A mode's diffusivity sums its couplings to the others by the heat flux, and we gave that sum's delta function a Gaussian's standard deviation of 1 meV, which is four spacings of the lower half of the modes. The modes have Bose–Einstein statistics, and the structure is frozen at every temperature. Anharmonicity, the long free paths of sound waves, any electrons' heat and a film's interfaces are left out.", "known_error": "It usually reads low, and it failed its check on films. For about 55 bulk oxide glasses at room temperature, it gave a median 0.8 of the measured value, and 0.65 to 1.1 for eight in ten. About a quarter of those were measured as diffusivities, which we multiplied by our own heat capacities. For 19 oxide and nitride films the median was 0.8 too, but that range was 0.5 to 1.6, and it predicted the changes between one laboratory's films no better than assuming none. In–Zn and In–Ga–Zn oxides read 0.45 to 0.75, and no oxide of Hf or Zr could be checked. Other temperatures are nearly unchecked, and the cold values can be much lower still, as Si₃N₄'s was at 100 K.", "at_300_k_w_per_m_k": 0.752, "along_x_y_and_z_at_300_k_w_per_m_k": [0.783, 0.764, 0.71], "by_temperature_w_per_m_k": {"100 K": 0.389, "150 K": 0.527, "200 K": 0.629, "250 K": 0.701, "300 K": 0.752, "400 K": 0.815, "500 K": 0.849, "600 K": 0.869}}, "dielectric_response": {"method": "Perturbation theory in r²SCAN+rVV10 by our DFT code, on a shifted 2×2×2 mesh, with the ions' part from the harmonic modes at Γ. One soft mode can dominate that part in a cell.", "known_error": "These weren't themselves checked against measurements. In 356 oxide cells both constants were a median 2% above those of a method in VASP, whose static constant erred by about 25% against measured oxides. That one was 1.6 to 1.8 times too high for five of nine films with much La or Zr, and only 0.4 to 0.6 of the four highest measured constants, those of Nb₂O₅, SrTa₂O₆, LaLuO₃ and a bismuth borate.", "electronic_dielectric_constant": 4.75, "static_dielectric_constant": 21.6, "mean_born_charges_e": {"Hf": 4.63, "La": 4.24, "N": -3.17, "O": -2.58, "Sc": 3.61}}, "notes_on_the_results": {"remarks": ["2 of the 6 melts showed Bragg peaks at first, and ended amorphous only when cooled again, faster."]}, "run_times": ["r²SCAN+rVV10 relaxation, perturbation theory with a field and Allen–Feldman sums in our DFT code (99 atoms): 790 s on 16 vCPUs (AMD EPYC)."]}